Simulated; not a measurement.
{"formula": "La5Co5Ga", "space_group": "Cmcm", "property": "electric field gradients and quadrupole couplings", "method": {"name": "r²SCAN", "program": "dft", "known_error": "In our tests on 74 crystals, none a known magnet or with a U, 83 quadrupole couplings lay typically 10% from the measured ones, but small ones can be far off, and in four salts with nearly degenerate d orbitals Fe's Mössbauer splittings were mostly 1.6 to 3 times too large."}, "notes": ["The gradients are for atoms at rest. Vzz is the tensor's principal value of largest size. A coupling is the size of eQVzz/h, for the isotope's tabulated quadrupole moment Q (Stone, IAEA, INDC(NDS)-0833, 2021). A site's number counts its element's sites in the structure's order.", "The gradients are those of the magnetic state, whose order, uneven filling of the orbitals or slight distortion can give a site a gradient or an asymmetry that the structure's symmetry forbids. Where it makes a site's atoms differ, the largest is given. An NQR line leaves out the hyperfine field of that order, which would split it.", "The remaining notes are on the crystal's structure and ground state.", "r²SCAN puts the magnetic metals Cr, Fe and Co too low in energy beside many of their compounds, so one that has been made can seem unstable, most of all where that element is among its competing phases.", "r²SCAN can give a metal moments that are too large, or that the real one lacks, and can choose the wrong order."], "caution": "Some of these results are doubtful; see the notes after them.", "values": {"sites": {"La1": {"Vzz_1e21_V_per_m2": 3.11, "asymmetry": 0.15, "isotope": "139La", "quadrupole_coupling_size_MHz": 15.5, "highest_NQR_line_MHz": 3.32}, "La2": {"Vzz_1e21_V_per_m2": -4.5, "asymmetry": 0.62, "isotope": "139La", "quadrupole_coupling_size_MHz": 22.4, "highest_NQR_line_MHz": 4.61}, "La3": {"Vzz_1e21_V_per_m2": 8.95, "asymmetry": 0.1, "isotope": "139La", "quadrupole_coupling_size_MHz": 44.6, "highest_NQR_line_MHz": 9.54}, "Co1": {"Vzz_1e21_V_per_m2": -2.82, "asymmetry": 0.18, "isotope": "59Co", "quadrupole_coupling_size_MHz": 28.7, "highest_NQR_line_MHz": 6.12}, "Co2": {"Vzz_1e21_V_per_m2": -3.51, "asymmetry": 0.45, "isotope": "59Co", "quadrupole_coupling_size_MHz": 35.7, "highest_NQR_line_MHz": 7.48}, "Co3": {"Vzz_1e21_V_per_m2": 4.42, "asymmetry": 0.17, "isotope": "59Co", "quadrupole_coupling_size_MHz": 44.9, "highest_NQR_line_MHz": 9.59}, "Ga": {"Vzz_1e21_V_per_m2": 9.43, "asymmetry": 0.98, "isotope": "69Ga", "quadrupole_coupling_size_MHz": 39.0, "highest_NQR_line_MHz": 22.4}}}, "structure": {"cell": {"a": 4.405, "b": 9.677, "c": 22.59}, "sites": [["La", "4c", 0, 0.2994, 0.25], ["La", "8f", 0, -0.0204, 0.1583], ["La", "8f", 0, 0.2773, 0.0692], ["Co", "4c", 0, 0.6315, 0.25], ["Co", "8f", 0, 0.3548, 0.645], ["Co", "8f", 0, 0.437, 0.5462], ["Ga", "4a", 0, 0, 0]], "relaxed_in": "r²SCAN", "starting_structure": "a guess, made by putting other elements into another crystal's structure, and relaxing or resizing it with learned potentials"}, "ground_state": {"method": "r²SCAN", "program": "dft", "energy_above_hull_meV_per_atom": 82, "magnetic_order": "antiferromagnetic"}, "notes_on_the_results": {"notes": ["By Löwdin's projections, Ga's p orbital along the axis of Vzz holds 0.73 electrons, and the two across it 0.88 each on average. These counts move charge from anions to cations, so they compare only between sites with like neighbours, and to about 0.03 electron. In our tests an imbalance of under 0.2 electron followed the gradient poorly.", "At La1, La2, La3, Co1, Co2 and Co3, a coarser mesh of k-points may change the gradient by up to a quarter, or by 0.04 × 10²¹ V/m² where it is small.", "Where the asymmetry is near 1, Vzz's sign and axis say little.", "The remaining notes are on the crystal's structure and ground state.", "In its magnetic order, a distortion shifts atoms by up to 0.03 Å, which is averaged out in the structure that is given."]}, "run_times": {"this_property": ["r²SCAN single point with electric field gradients, 2 runs (44 atoms, spin-polarised): 5.3 min (72 k-points) and 12 min (120 k-points) on 16 vCPUs (Intel Xeon).", "r²SCAN single point (44 atoms, 96 k-points, spin-polarised): 32 min on 16 vCPUs (Intel Xeon).", "Together these used 13 vCPU-hours."]}}